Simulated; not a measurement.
{"formula": "Sc3MgN", "space_group": "Pm-3m", "property": "relaxed structure and formation energy", "method": {"name": "r²SCAN", "program": "dft", "known_error": "On compounds other than oxides and halides in our tests, it missed measured formation enthalpies by 0.06 eV per atom and volumes by 1.6% on average. Its competing phases and elements may have used one too. Put on one zero, their energies agreed within 0.13 meV per atom in nine of ten, but about one magnetic run in fifty ended in another state."}, "notes": ["A learned potential took the relaxation's first steps, and DFT finished it. No distortion of lower symmetry was looked for, except any that an order of spins or orbitals brings, so the crystal may be unstable against one.", "The hull is built from a list of measured and predicted phases of these elements, in the same method. Most of those were relaxed by a learned potential and then loosely by DFT, which in a few left the potential's cell as it was.", "In our tests the cohesive energies of 22 transition metals missed by 0.4 eV per atom on average, and a compound carries its elements' errors in proportion.", "The states at the Fermi level are averaged over about 0.1 eV.", "The formation energy is relative to hcp Sc (ferromagnetic in r²SCAN, unlike the real metal; the moments lower it by about 40 meV per atom), hcp Mg and N₂ molecules.", "Our list of phases has no other structure of this formula, so none was compared."], "structure": {"cell": {"a": 4.512}, "sites": [["Sc", "3c", 0, 0.5, 0.5], ["Mg", "1a", 0, 0, 0], ["N", "1b", 0.5, 0.5, 0.5]], "relaxed_in": "r²SCAN", "before_relaxation": {"source": "a calculated one, made by putting other elements into a structure from the Materials Project or the Crystallography Open Database and relaxing it with the learned potential PET-OMat", "space_group": "Pm-3m", "cell": {"a": 4.525}, "sites": [["Sc", "3c", 0, 0.5, 0.5], ["Mg", "1a", 0, 0, 0], ["N", "1b", 0.5, 0.5, 0.5]]}}, "values": {"formation_energy_eV_per_atom": -0.901, "energy_above_hull_meV_per_atom": 0, "cohesive_energy_eV_per_atom": 4.62, "band_gap_eV": 0.0, "states_at_fermi_level_per_eV_per_atom": 0.77, "unenhanced_sommerfeld_coefficient_mJ_per_K2_per_mol_of_atoms": 1.83, "density_g_per_cm3": 3.13, "volume_Å3_per_atom": 18.37, "magnetic_order": "none", "dimensions_of_bonding": 3, "is_polar": false, "nearest_neighbours_Å": {"Sc–N": 2.26, "Sc–Mg": 3.19}, "neighbours": {"Sc": "2 N at 2.26 Å (180° apart), 8 Sc at 3.19 Å and 4 Mg at 3.19 Å", "Mg": "12 Sc at 3.19 Å [cuboctahedron]", "N": "6 Sc at 2.26 Å [NSc₆ octahedron]"}, "lowest_mixture_of_other_formulas": [{"formula": "Sc4Mg3", "space_group": "I4/mmm", "share_of_atoms": 0.467, "formation_energy_eV_per_atom": -0.036, "structure_is_from": "Alexandria"}, {"formula": "Sc6N5", "space_group": "C2/m", "share_of_atoms": 0.44, "formation_energy_eV_per_atom": -2.002, "structure_is_from": "Alexandria"}, {"formula": "Sc", "share_of_atoms": 0.093}], "energy_above_that_mixture_meV_per_atom": -4}, "notes_on_the_results": {"notes": ["The relaxed crystal is itself among the listed phases, one from Alexandria.", "No lower state came from starting with parallel or opposed spins. The first, coarse run had moments, which died in the relaxation."]}, "run_times": {"relaxation_and_ground_state": ["r²SCAN single point, 11 runs: from 3 s (5 atoms, 500 k-points, light settings) to 17 s (10 atoms, 216 k-points, spin-polarised, light settings) on 4 vCPUs (AMD EPYC), summing to 84 s.", "r²SCAN relaxation (5 atoms, 500 k-points, spin-polarised, 4 steps): 10 s on 4 vCPUs (AMD EPYC).", "r²SCAN single point with band energies (5 atoms, 500 k-points, bands at 118 k-points): 8 s on 4 vCPUs (Intel Xeon).", "Together these used 6.8 vCPU-minutes."]}}